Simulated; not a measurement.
{"formula": "GaCrAsO6", "space_group": "P4_2nm", "property": "effective masses", "method": {"name": "r²SCAN+U without spin–orbit coupling or phonons, as the bare bands' conductivity masses, averaged over each edge's carriers at 300 K", "program": "The DFT code and BoltzTraP2 26.3.1"}, "notes": ["A carrier's mass is the harmonic mean over directions.", "The distance to the next band is the least at one k-point, among the states within 0.1 eV of the edge.", "A density-of-states mass is that of one band with both spins which would hold as many carriers.", "The moments are held in their order, which a real crystal may have lost at 300 K. Another order, even of nearly the same energy, can halve or double a heavy mass.", "These masses can depend strongly on the U, and with the same U two codes differed by a quarter in one of our tests. Real carriers in such a crystal may hop as small polarons, which are left out.", "Coordinates of k are in the reciprocal axes of the conventional cell.", "The remaining notes are on the crystal's structure and ground state.", "r²SCAN+U can choose the wrong magnetic order, or give one to a crystal that really has none."], "caution": "Some of these results are doubtful; see the notes after them.", "values": {"electron_mass_mₑ": 5.2, "electron_masses_by_direction_mₑ": {"in the ab plane": 5.2, "along c": 5.0}, "electron_density_of_states_mass_mₑ": 6.7, "effective_density_of_conduction_states_at_300_K_per_cm3": 4.3e+20, "conduction_bottom_at": "near k = (0.22, 0, 0)", "distance_to_the_next_conduction_band_of_its_spin_eV": 0.0, "distance_to_the_conduction_bottom_of_the_other_spin_eV": 1.9, "hole_mass_mₑ": 2.3, "hole_masses_by_direction_mₑ": {"in the ab plane": 2.1, "along c": 2.8}, "hole_density_of_states_mass_mₑ": 2.1, "effective_density_of_valence_states_at_300_K_per_cm3": 7.9e+19, "valence_top_at": "Z", "distance_to_the_next_valence_band_of_its_spin_eV": 0.0, "distance_to_the_valence_top_of_the_other_spin_eV": 0.24}, "structure": {"cell": {"a": 4.417, "c": 8.721}, "sites": [["Ga", "2a", 0, 0, 0], ["Cr", "2a", 0, 0, 0.3307], ["As", "2a", 0, 0, 0.6647], ["O", "4c", 0.1882, 0.1882, 0.5043], ["O", "4c", 0.1957, 0.1957, 0.8239], ["O", "4c", 0.206, 0.206, 0.1684]], "relaxed_in": "r²SCAN+U (U = 1 eV on Cr)", "starting_structure": "a calculated one from the Alexandria database"}, "ground_state": {"method": "r²SCAN+U", "program": "dft", "energy_above_hull_meV_per_atom": 36, "magnetic_order": "ferromagnetic"}, "notes_on_the_results": {"notes": ["Two bands of one spin meet at the valence top.", "HSE06 puts the valence top at Γ, so the holes' masses may differ from these.", "The gap of these bands, 0.38 eV, is well under HSE06's, 1.90, but HSE06 can overstate the gaps of such compounds, so either may be the nearer.", "The real crystal may be a metal, without these band edges.", "The remaining notes are on the crystal's structure and ground state.", "In our tests on oxides of tetravalent or pentavalent Cr, so narrow a gap in r²SCAN with a U was typically a quarter of HSE06's. So it may be several times too narrow, though the only one that we could set against measurement was too wide."], "on_the_method": {"known_error": "We have no test on magnets or on bands as narrow as its electrons', whose masses depend strongly on the functional and the U, and whose real carriers often hop as small polarons."}}, "run_times": {"this_property": ["r²SCAN+U single point with band energies, 6 runs (18 atoms, 288 k-points, spin-polarised): from 15 s (bands at 1 k-point) to 53 s (bands at 320 k-points) on 16 vCPUs (AMD EPYC), summing to 3.8 min.", "BoltzTraP2, band interpolation and Boltzmann transport (18 atoms, 7 bands, 307 irreducible k-points): 6 s on 4 vCPUs (AMD EPYC).", "Together these used 61 vCPU-minutes."]}}